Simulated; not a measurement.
{"formula": "C4H14Cl2N2S2Te", "space_group": "P-1", "property": "orbital make-up of the electronic states", "method": {"name": "r²SCAN+rVV10, with Löwdin's projections of the states", "program": "our DFT code", "known_error": "In our tests on 61 crystals, our DFT code and VASP agreed within 0.05 eV on a centre and 1 point on a share nine times in ten, but another choice of orbitals often changes a share by 10 to 60% of itself, and typically moves a centre by 0.1 eV, or by 0.3 for an early metal's d and 0.7 for a metal's p."}, "notes": ["Our DFT code projects the states on free atoms' orbitals, made orthogonal by Löwdin's method, and our own script averages over energy, so counts and shares are approximate.", "A shell's centre is the mean energy of the middle 80% of its filled states, over all its element's atoms, and its marks are the means around their 10% and 90% points. Its count includes its share of the bonds, so a formally empty shell has one too.", "Energies are from the valence-band top, and states are counted down to −12 eV, or −17 for Te 5s. A shell may have gaps between its marks, so its centre is a mean and needn't be a level. Weight in a distant band can pull a mark far out, and the centre too.", "The shares of the highest filled and the lowest empty state are means over any states that are degenerate with them. Those within 0.3 eV can differ, since a flatter band nearby can outweigh that state.", "The rest of the states lies in shells that aren't named, such as most elements' outer s, or in no orbital, as between the atoms.", "These states are calculated without spin–orbit coupling, which would split Te 5p.", "The remaining notes are on the crystal's structure and ground state.", "In a crystal of molecules, the gap in r²SCAN+rVV10 was typically 35 to 45% narrower than by G₀W₀ in our tests."], "caution": "Some of these results are doubtful; see the notes after them.", "structure": {"cell": {"a": 4.743, "b": 11.084, "c": 12.597, "alpha": 114.63, "beta": 96.49, "gamma": 91.78}, "sites": [["C", "2i", 0.055, 0.0335, 0.3174], ["C", "2i", 0.0555, 0.5265, 0.2621], ["C", "2i", 0.139, 0.033, 0.7992], ["C", "2i", 0.1496, 0.5229, 0.1504], ["H", "2i", 0.02, 0.1347, 0.4942], ["H", "2i", 0.0409, 0.4951, 0.9131], ["H", "2i", 0.0795, 0.3915, 0.7034], ["H", "2i", 0.0651, 0.566, 0.7537], ["H", "2i", 0.1829, 0.9619, 0.335], ["H", "2i", 0.1964, 0.1146, 0.3197], ["H", "2i", 0.2276, 0.8318, 0.5947], ["H", "2i", 0.2571, 0.979, 0.5821], ["H", "2i", 0.2608, 0.6179, 0.1657], ["H", "2i", 0.2631, 0.9603, 0.8167], ["H", "2i", 0.2817, 0.1124, 0.7996], ["H", "2i", 0.2348, 0.5663, 0.4359], ["H", "2i", 0.4277, 0.6332, 0.3696], ["H", "2i", 0.4209, 0.4684, 0.3358], ["N", "2i", 0.1175, 0.907, 0.5846], ["N", "2i", 0.2988, 0.549, 0.3555], ["Te", "2i", 0.2511, 0.1953, 0.0905], ["S", "2i", 0.089, 0.8954, 0.0863], ["S", "2i", 0.4021, 0.4006, 0.0836], ["Cl", "2i", 0.3199, 0.6736, 0.6356], ["Cl", "2i", 0.4109, 0.1795, 0.6108]], "relaxed_in": "r²SCAN+rVV10", "starting_structure": "a measured one from the Crystallography Open Database"}, "values": {"filled_shells": {"C 2p": {"electrons_per_atom": 2.9, "centre_eV": -5.77, "lower_mark_eV": -9.2, "upper_mark_eV": -3.4}, "H 1s": {"electrons_per_atom": 0.6, "centre_eV": -6.59, "lower_mark_eV": -10.1, "upper_mark_eV": -3.5}, "N 2p": {"electrons_per_atom": 3.8, "centre_eV": -8.25, "lower_mark_eV": -9.7, "upper_mark_eV": -4.7}, "Te 5s": {"electrons_per_atom": 1.9, "centre_eV": -10.17, "lower_mark_eV": -13.7, "upper_mark_eV": -4.5}, "Te 5p": {"electrons_per_atom": 3.6, "centre_eV": -1.88, "lower_mark_eV": -5.2, "upper_mark_eV": -0.2}, "S 3p": {"electrons_per_atom": 4.2, "centre_eV": -2.44, "lower_mark_eV": -6.2, "upper_mark_eV": -0.5}, "Cl 3p": {"electrons_per_atom": 5.7, "centre_eV": -1.82, "lower_mark_eV": -2.5, "upper_mark_eV": -1.5}}, "shares_within_0.3_eV_of_the_valence_band_top_percent": {"Te 5p": 77, "S 3p": 11, "C 2p": 6, "Cl 3p": 2, "H 1s": 1, "the rest": 4}, "shares_within_0.3_eV_of_the_conduction_band_bottom_percent": {"Te 5p": 44, "S 3p": 34, "Te 5s": 4, "H 1s": 2, "C 2p": 2, "Cl 3p": 1, "N 2p": 1, "the rest": 12}, "shares_of_the_highest_filled_state_percent": {"Te 5p": 77, "S 3p": 13, "C 2p": 4, "Cl 3p": 1, "H 1s": 1, "the rest": 3}, "shares_of_the_lowest_empty_state_percent": {"Te 5p": 42, "S 3p": 34, "Te 5s": 5, "H 1s": 3, "C 2p": 2, "Cl 3p": 1, "N 2p": 1, "the rest": 12}}, "ground_state": {"method": "r²SCAN+rVV10", "program": "our DFT code", "energy_above_hull_meV_per_atom": 85, "magnetic_order": "none"}, "notes_on_the_results": {"notes": ["What a shell has below the lowest energy that is counted, as in the 2s bands of N, O and F, is left out, so its count can be short. That limit may run through a band here, so the marks and centres of H 1s may depend on it."]}, "run_times": {"this_property": ["Our DFT code, r²SCAN+rVV10 single point with density of states (50 atoms, 54 k-points, 360-point k-mesh for the density of states): 4.4 min on 16 vCPUs (Intel Xeon)."]}}